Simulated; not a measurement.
{"formula": "KPbInCl6", "space_group": "P-31c", "property": "Bader charges", "method": {"name": "r²SCAN+rVV10, with Bader's analysis of the density", "program": "our DFT code", "known_error": "In our tests on over 100 crystals, our DFT code's and VASP's mean charges of an element differed by 0.01 e in the median, and by about 0.3 e at most, in perchlorates, where our DFT code's match a calculation with all the electrons."}, "notes": ["A Bader charge is not an oxidation state: in a salt it's usually smaller, and in an alloy it also counts how the atoms share the space.", "Our own script averages the atoms' charges, and gives any maximum of the density on a bond between two like atoms of a non-metal or metalloid to those atoms.", "The values leave out spin–orbit coupling.", "The remaining notes are on the crystal's structure and ground state.", "Without spin–orbit coupling, the gap in r²SCAN+rVV10 of a halide of Tl or Pb is typically about 10% too narrow."], "structure": {"cell": {"a": 7.13, "c": 12.487}, "sites": [["K", "2b", 0, 0, 0], ["Pb", "2c", "1/3", "2/3", 0.25], ["In", "2d", "2/3", "1/3", 0.25], ["Cl", "12i", 0.0383, 0.3844, 0.632]], "relaxed_in": "r²SCAN+rVV10", "starting_structure": "a calculated one from the Alexandria database"}, "values": {"mean_charges_e": {"K": 0.87, "Pb": 1.35, "In": 1.76, "Cl": -0.66}, "mean_basin_volumes_Å3": {"K": 21.7, "Pb": 24.8, "In": 13.6, "Cl": 34.7}}, "ground_state": {"method": "r²SCAN+rVV10", "program": "our DFT code", "energy_above_hull_meV_per_atom": 33, "magnetic_order": "none"}, "notes_on_the_results": {"notes": ["The basins leave out 2% of the cell, where the density is under 0.001 electrons per bohr³."]}, "run_times": {"this_property": ["Our DFT code, r²SCAN+rVV10 single point with Bader charges (18 atoms, 75 k-points): 26 s on 4 vCPUs (AMD EPYC)."]}}